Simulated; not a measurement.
{"formula": "C14H10O5", "space_group": "C2/c", "property": "electric field gradients and quadrupole couplings", "method": {"name": "r²SCAN+rVV10", "program": "dft", "known_error": "In our tests on 74 crystals, 83 quadrupole couplings of various elements lay typically 10% from the measured ones, and within 25% four times in five, though small ones can be far off."}, "notes": ["The gradients are for atoms at rest. Vzz is the tensor's principal value of largest size. A coupling is the size of eQVzz/h, for the isotope's tabulated quadrupole moment Q (Stone, IAEA, INDC(NDS)-0833, 2021). A site's number counts its element's sites in the structure's order.", "Our tests had no ²H. Where water or a CH₃, NH₃ or NH₄ group turns, a measured coupling is an average, and can be far smaller.", "The remaining notes are on the crystal's structure and ground state.", "In a crystal of molecules, the gap in r²SCAN+rVV10 was typically 35 to 45% narrower than by G₀W₀ in our tests."], "caution": "Some of these results are doubtful; see the notes after them.", "structure": {"cell": {"a": 13.093, "b": 6.597, "c": 13.33, "beta": 104.22}, "sites": [["C", "8f", 0.0536, 0.2417, 0.0695], ["C", "8f", 0.067, 0.4752, 0.704], ["C", "8f", 0.0962, 0.4342, 0.1195], ["C", "8f", 0.1122, 0.2917, 0.7442], ["C", "8f", 0.1724, 0.4687, 0.5789], ["C", "8f", 0.184, 0.1958, 0.6995], ["C", "8f", 0.2159, 0.2853, 0.6176], ["H", "8f", 0.0451, 0.0275, 0.4391], ["H", "8f", 0.091, 0.2255, 0.8106], ["H", "8f", 0.1967, 0.456, 0.0163], ["H", "8f", 0.2164, 0.0512, 0.73], ["H", "8f", 0.2244, 0.2862, 0.4137], ["O", "4e", 0, 0.4232, 0.25], ["O", "8f", 0.0212, 0.1545, 0.3968], ["O", "8f", 0.0882, 0.8296, 0.4984]], "relaxed_in": "r²SCAN+rVV10", "starting_structure": "a measured one from the Crystallography Open Database"}, "values": {"sites": {"C1": {"Vzz_1e21_V_per_m2": 3.59, "asymmetry": 0.73}, "C2": {"Vzz_1e21_V_per_m2": -3.65, "asymmetry": 0.31}, "C3": {"Vzz_1e21_V_per_m2": -1.32, "asymmetry": 0.87}, "C4": {"Vzz_1e21_V_per_m2": 2.35, "asymmetry": 0.33}, "C5": {"Vzz_1e21_V_per_m2": 3.45, "asymmetry": 0.23}, "C6": {"Vzz_1e21_V_per_m2": 3.68, "asymmetry": 0.06}, "C7": {"Vzz_1e21_V_per_m2": 2.74, "asymmetry": 0.04}, "H1": {"Vzz_1e21_V_per_m2": 2.18, "asymmetry": 0.17, "isotope": "2H", "quadrupole_coupling_size_MHz": 0.15, "highest_NQR_line_MHz": 0.119}, "H2": {"Vzz_1e21_V_per_m2": 2.83, "asymmetry": 0.08, "isotope": "2H", "quadrupole_coupling_size_MHz": 0.196, "highest_NQR_line_MHz": 0.151}, "H3": {"Vzz_1e21_V_per_m2": 2.83, "asymmetry": 0.04, "isotope": "2H", "quadrupole_coupling_size_MHz": 0.196, "highest_NQR_line_MHz": 0.149}, "H4": {"Vzz_1e21_V_per_m2": 2.86, "asymmetry": 0.04, "isotope": "2H", "quadrupole_coupling_size_MHz": 0.198, "highest_NQR_line_MHz": 0.15}, "H5": {"Vzz_1e21_V_per_m2": 2.91, "asymmetry": 0.07, "isotope": "2H", "quadrupole_coupling_size_MHz": 0.201, "highest_NQR_line_MHz": 0.154}, "O1": {"Vzz_1e21_V_per_m2": 18.2, "asymmetry": 0.46, "Vzz_axis": "at 29° to its shortest bond (to C)", "isotope": "17O", "quadrupole_coupling_size_MHz": 11.3, "highest_NQR_line_MHz": 3.25}, "O2": {"Vzz_1e21_V_per_m2": 12.4, "asymmetry": 0.05, "Vzz_axis": "at 47° to the line to its nearest atom, an H", "isotope": "17O", "quadrupole_coupling_size_MHz": 7.7, "highest_NQR_line_MHz": 2.31}, "O3": {"Vzz_1e21_V_per_m2": -12.8, "asymmetry": 0.48, "Vzz_axis": "at 86° to its shortest bond (to C)", "isotope": "17O", "quadrupole_coupling_size_MHz": 7.95, "highest_NQR_line_MHz": 2.29}}}, "ground_state": {"method": "r²SCAN+rVV10", "program": "dft", "energy_above_hull_meV_per_atom": 220, "magnetic_order": "none"}, "notes_on_the_results": {"notes": ["By Löwdin's projections, O1's p orbital along the axis of Vzz holds 1.25 electrons, and the two across it 1.71 each on average; O2's p orbital along the axis of Vzz holds 1.36 electrons, and the two across it 1.72 each on average; O3's p orbital along the axis of Vzz holds 1.80 electrons, and the two across it 1.50 each on average. These counts move charge from anions to cations, so they compare only between sites with like neighbours, and to about 0.03 electron. In our tests such counts followed large changes of a gradient, but not always those of about 10%.", "Where the asymmetry is near 1, Vzz's sign and axis say little.", "The remaining notes are on the crystal's structure and ground state.", "Its volume ends 8% smaller than in the measured structure from which it began. The calculation leaves out thermal and zero-point expansion."]}, "run_times": {"this_property": ["r²SCAN+rVV10 single point with electric field gradients (58 atoms, 72 k-points): 23 s on 16 vCPUs (Intel Xeon).", "r²SCAN+rVV10 single point (58 atoms, 72 k-points): 25 s on 16 vCPUs (Intel Xeon).", "Together these used 13 vCPU-minutes."]}}